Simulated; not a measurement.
{"formula": "Nb5Ru6Al", "space_group": "Immm", "property": "plasma frequency and Fermi velocity", "method": {"name": "r²SCAN", "program": "The DFT code and BoltzTraP2 26.3.1", "known_error": "In our tests on 28 metals, its plasma frequencies missed the measured ones by 13% in the median and were mostly too high, most of all in the magnets Fe and FeSn, at 1.7 and 2.6 times the measured."}, "notes": ["BoltzTraP2 interpolated the bands from 9786 irreducible k-points. The sums over the Fermi surface are at 300 K, without spin–orbit coupling. The plasma frequency is Drude's, unscreened. All electrons are taken to have one mean free path λ, which isn't calculated. Correlations that make electrons heavier are left out."], "structure": {"cell": {"a": 4.412, "b": 6.122, "c": 13.652}, "sites": [["Nb", "2a", 0, 0, 0], ["Nb", "4i", 0, 0, 0.3343], ["Nb", "4j", 0.5, 0, 0.1724], ["Ru", "4h", 0, 0.2498, 0.5], ["Ru", "8l", 0, 0.2514, 0.1567], ["Al", "2d", 0.5, 0, 0.5]], "relaxed_in": "r²SCAN", "starting_structure": "a calculated one from the Alexandria database"}, "values": {"plasma_frequency_eV": 3.78, "rms_fermi_velocity_1e5_m_per_s": 3.27, "resistivity_times_mean_free_path_1e-16_ohm_m2": 12.7, "lowest_plasma_frequency_eV": 2.52, "highest_plasma_frequency_eV": 4.53, "resistivity_times_mean_free_path_along_best_axis_1e-16_ohm_m2": 9.05, "resistivity_times_mean_free_path_along_worst_axis_1e-16_ohm_m2": 28.7}, "ground_state": {"method": "r²SCAN", "program": "dft", "energy_above_hull_meV_per_atom": 65, "magnetic_order": "none"}, "notes_on_the_results": {"notes": ["The plasma frequency is 4.53 eV along b, 4.01 along a and 2.52 along c, with a root mean square of 3.78. On their own k-mesh, these sums have 0.79 states per eV and atom at the Fermi level.", "The resistivity times λ is 9.05 × 10⁻¹⁶ Ω m² along b, 11.0 along a and 28.7 along c, with a harmonic mean of 12.7."]}, "run_times": {"this_property": ["r²SCAN single point with band energies, 24 runs (12 atoms, 240 k-points): from 5 s (bands at 77 k-points) to 79 s (bands at 978 k-points) on 16 vCPUs, summing to 11 min.", "BoltzTraP2, band interpolation and Boltzmann transport, 4 runs (12 atoms, 7 bands): from 3 s (77 irreducible k-points) to 11 s (1,268 irreducible k-points) on 4 vCPUs, summing to 24 s.", "BoltzTraP2, band interpolation and Boltzmann transport, 2 runs (12 atoms, 7 bands): 71 s (3,480 irreducible k-points) and 5.5 min (9,786 irreducible k-points) on 32 vCPUs (AMD EPYC).", "Together these used 6.4 vCPU-hours."]}}